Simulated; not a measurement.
{"formula": "Cs2ThO3", "space_group": "C2/m", "property": "electric field gradients and quadrupole couplings", "method": {"name": "r²SCAN", "program": "dft", "known_error": "In our tests on 74 crystals, 83 quadrupole couplings of various elements lay typically 10% from the measured ones, and within 25% four times in five, though small ones can be far off."}, "notes": ["The gradients are for atoms at rest. Vzz is the tensor's principal value of largest size. A coupling is the size of eQVzz/h, for the isotope's tabulated quadrupole moment Q (Stone, IAEA, INDC(NDS)-0833, 2021). A site's number counts its element's sites in the structure's order.", "Spin–orbit coupling is left out, which can move the gradients at and beside Th. In our tests it moved some heavy elements' by next to nothing, and Bi's in Bi₂Se₃ by over half.", "We haven't compared a gradient at Th with measurement, so the known error doesn't cover it.", "The remaining notes are on the crystal's structure and ground state.", "The gap in r²SCAN is typically 20 to 30% too narrow, by our tests.", "With spin–orbit coupling a gap in r²SCAN is usually too narrow, so it needn't be nearer the real one than the gap without."], "caution": "The crystal's structure or ground state is in some doubt; see the notes after the results.", "values": {"sites": {"Cs1": {"Vzz_1e21_V_per_m2": -27.9, "asymmetry": 0.28, "isotope": "133Cs", "quadrupole_coupling_size_MHz": 2.31, "highest_NQR_line_MHz": 0.491}, "Cs2": {"Vzz_1e21_V_per_m2": 14.5, "asymmetry": 0.17, "isotope": "133Cs", "quadrupole_coupling_size_MHz": 1.2, "highest_NQR_line_MHz": 0.257}, "Cs3": {"Vzz_1e21_V_per_m2": -21.9, "asymmetry": 0.19, "isotope": "133Cs", "quadrupole_coupling_size_MHz": 1.81, "highest_NQR_line_MHz": 0.387}, "Th": {"Vzz_1e21_V_per_m2": 12.6, "asymmetry": 0.22, "isotope": "229Th", "quadrupole_coupling_size_MHz": 951, "highest_NQR_line_MHz": 282}, "O1": {"Vzz_1e21_V_per_m2": 0.68, "asymmetry": 0.22, "Vzz_axis": "at 70° to its shortest bond (to Th)", "isotope": "17O", "quadrupole_coupling_size_MHz": 0.418, "highest_NQR_line_MHz": 0.124}, "O2": {"Vzz_1e21_V_per_m2": 0.75, "asymmetry": 0.43, "Vzz_axis": "at 65° to its shortest bond (to Th)", "isotope": "17O", "quadrupole_coupling_size_MHz": 0.462, "highest_NQR_line_MHz": 0.134}}}, "structure": {"cell": {"a": 6.647, "b": 11.465, "c": 7.401, "beta": 107.72}, "sites": [["Cs", "2a", 0, 0, 0], ["Cs", "2d", 0, 0.5, 0.5], ["Cs", "4g", 0, 0.341, 0], ["Th", "4h", 0, 0.1668, 0.5], ["O", "4i", 0.1503, 0, 0.6767], ["O", "8j", 0.2311, 0.2059, 0.3193]], "relaxed_in": "r²SCAN", "starting_structure": "a calculated one from the Alexandria database"}, "ground_state": {"method": "r²SCAN", "program": "dft", "energy_above_hull_meV_per_atom": 0, "magnetic_order": "none"}, "notes_on_the_results": {"notes": ["By Löwdin's projections, O1's p orbital along the axis of Vzz holds 1.64 electrons, and the two across it 1.63 each on average; O2's p orbital along the axis of Vzz holds 1.64 electrons, and the two across it 1.63 each on average. These counts move charge from anions to cations, so they compare only between sites with like neighbours, and to about 0.03 electron. In our tests an imbalance of under 0.2 electron followed the gradient poorly.", "The remaining notes are on the crystal's structure and ground state.", "Learned potentials relaxed some other structures of this formula and put them higher, and DFT didn't calculate them, so one may still be lower."]}, "run_times": {"this_property": ["r²SCAN single point with electric field gradients (12 atoms, 180 k-points): 43 s on 4 vCPUs (Intel Xeon).", "r²SCAN single point (12 atoms, 180 k-points): 51 s on 4 vCPUs (Intel Xeon).", "Together these used 6.3 vCPU-minutes."]}}